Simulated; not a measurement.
{"property": "adsorption energy", "adsorbate": "SF6", "adsorbate_name": "sulfur hexafluoride", "adsorbate_formula": "F6S", "surface": "W(110), with half a layer of O in threefold hollows (2×1)", "series": ["Adsorption of fluorinating gases on W(110), with half a layer of O in threefold hollows (2×1), changing the gas", "Adsorption of the compounds MF6 on W(110), with half a layer of O in threefold hollows (2×1), changing the central atom M", "Adsorption of SF6 on metals with adsorbed O, changing the metal, with its usual cover of O"], "definition": "The energy of the slab with one adsorbate, less those of the relaxed clean slab and the free adsorbate, so that a negative one means binding. It has no zero-point, thermal or spin–orbit term.", "method": "Plane-wave PAW DFT, with a dipole correction and Gaussian smearing of 0.2 eV, extrapolated to none. r²SCAN+rVV10 relaxed the slabs at a cutoff of 570 eV with a Γ-centred 3×3 mesh. rev-vdW-DF2 and vdW-DF2 each relaxed the lowest structure and its references again, with no search of its own (so a looser form may be lower in it) and with the slab scaled to its own lattice, at 510 eV (570 for vdW-DF2). The free adsorbate is in a box, at Γ with 0.01 eV of smearing. The DFT code's cutoffs are the middle of a smooth edge, and its single points have its search for lower electronic states. The slab's runs have no spin.", "slab": "The slab was cut from the bulk crystal, with 4 atomic layers. The lowest 2 are held at the bulk's places. Its cell has 64 W and 8 O, and one adsorbate on one side, which is 0.88 per nm².", "search": "The learned potential PET-MAD with D3 and another learned potential proposed poses from 240 starts and 48 further moves. DFT took a few steps in 13 trials, and went on to relax 7. The search was for the whole molecule, and didn't look for its reactions, whose products may lie much lower. Starts were put in contact, so a barrier may lie between the gas and a structure here.", "known_errors": "This sort of face wasn't checked against measurements. On others r²SCAN+rVV10 mostly bound small adsorbates too strongly, with mean errors of 23% for atoms, radicals and CO on bare metals, 31% for other molecules there and 41% on bare conducting compounds. Against the RPA on its own structures, on Cu, Ru, Mo and TiN, r²SCAN+rVV10 bound molecules more strongly by 0.42 eV on average (44%, in 38 cases), and atoms and radicals by 0.45 eV (12%, in 17). rev-vdW-DF2 did so by 21% and 13%. In 70 random cases, two searches that were at least as thorough as this one differed by over 0.05 eV in five (by up to 1.2 eV, or about 50%), and in a sixth only one of them found a minimum with the molecule whole. So a lower structure is missed in a few per cent or more. In 25 cases, 1.3 to 2 times the area moved the energy by 0.02 eV on average (1%), and 0.19 at most. On ten metallic faces two more held layers moved CO's and O's energies by 0.06 eV on average (2%), and by 0.13 at most.", "adsorption_energy_eV": {"r²SCAN+rVV10": -0.32, "rev-vdW-DF2": -0.22, "vdW-DF2": null}, "why_null": {"vdW-DF2": "It didn't keep this form in that functional. It is split into F4S (with no bond to the surface) and 2 × F (bonded to the surface's W). Within the adsorbate 2 S–F bonds opened."}, "agreement": "The 2 functionals agree on the sign. They span 0.10 eV, or 31% of r²SCAN+rVV10's value.", "lower_product_from_another_start": {"about": "So in r²SCAN+rVV10 the whole adsorbate is at best metastable. The barrier to this wasn't calculated and may be high, and other products may lie lower.", "binding": "It is split into F4S (bonded to the surface's W) and 2 × F (bonded to the surface's W). Within the adsorbate 2 S–F bonds opened.", "energy_from_the_same_zero_eV": {"r²SCAN+rVV10": -3.87, "rev-vdW-DF2": null, "vdW-DF2": null}, "why_null": {"rev-vdW-DF2": "It didn't keep this form in that functional. It is split into F3S (bonded to the surface's O) and 3 × F (bonded to the surface's W). Within the adsorbate 3 S–F bonds opened.", "vdW-DF2": "It didn't keep this form in that functional. It is split into F3S (bonded to the surface's O) and 3 × F (bonded to the surface's W). Within the adsorbate 3 S–F bonds opened."}}, "in_r²SCAN+rVV10": {"geometry": {"about": "A bond here is a distance within 0.4 Å of the sum of two covalent radii, or 0.3 Å with H.", "binding": "No atom of it is within bonding distance of the surface, and it has no ordinary hydrogen bond.", "pair_that_comes_nearest_to_a_bond_ang": {"adsorbate F to surface W": 3.29}, "height_of_its_lowest_F_over_the_outermost_O_ang": 2.01, "its_most_changed_bonds_free_and_adsorbed_ang": {"S–F": [[1.574, 1.584], [1.574, 1.571], [1.574, 1.571], [1.574, 1.576]]}, "largest_move_in_the_slab_but_for_H_ang": {"O": 0.01}, "shortest_distance_to_its_periodic_images_ang": 8.35}, "parts_of_the_energy_eV": {"straining_the_slab": 0.0, "straining_the_adsorbate": 0.0, "joining_the_two_in_those_shapes": -0.32}, "rVV10's_term_within_the_whole_eV": -0.26, "bader_charges_e": {"net_on_the_adsorbate's_atoms": -0.04}, "dipole_of_the_free_adsorbate_debye": 0.0, "work_function_clean_and_covered_eV": [5.13, 4.99], "d_band_centre_of_the_clean_site_from_the_fermi_level_eV": {"W": -0.18}, "structure": {"about": "In Å, from the slab's nearest atom, with z along the outward normal.", "cell_ang": [[10.951, 0.0, 0.0], [-3.65, 10.325, 0.0], [0.0, 0.0, 29.0]], "adsorbate": ["S 3.07 -0.48 3.10", "F 3.53 0.76 2.25", "F 4.45 -0.47 3.86", "F 3.69 -1.46 2.01", "F 2.46 0.48 4.18", "F 1.70 -0.50 2.33", "F 2.61 -1.73 3.94"], "nearest_atoms_of_the_slab": ["O 0.00 0.00 0.00", "O 5.48 0.00 0.00", "O 4.57 2.58 0.00", "O 0.92 -2.58 0.00", "W 4.04 -0.83 -1.19", "W 1.42 -0.93 -1.14", "O 6.39 -2.58 0.00", "W 3.13 1.76 -1.19", "W 4.96 -3.41 -1.19", "W 2.34 -3.52 -1.14"]}}, "as_the_other_functionals_relaxed_it": {"rev-vdW-DF2": {"lattice_longer_by_percent": 0.3, "distance_from_its_F_to_W_ang": 3.41}}, "orbital_levels_from_the_vacuum_eV": {"about": "An empty level within 1.2 eV of the vacuum is left out.", "r²SCAN+rVV10": {"free_adsorbate": {"highest_filled": -10.69, "lowest_empty": -2.46}}}, "runs_below": "They are those on the slab with its adsorbate, and any that ran out of memory. The references' had like inputs, and are left out with their warnings. The first steps were stopped after six on purpose, which the DFT code can call a failure.", "run_times": ["relaxations with a learned potential, and not DFT (79 atoms): 32 s on one shared H100.", "search for poses with the learned potential PET-MAD-S 1.6.0 and D3 (79 atoms): 650 s on 16 vCPUs (AMD EPYC).", "r²SCAN+rVV10 first steps from several poses in the DFT code, 4 runs (79 atoms): 1,660 to 3,058 s each on 8 vCPUs (Intel Xeon).", "r²SCAN+rVV10 relaxation, 7 runs (79 atoms): 297 to 1,653 s each on 8 vCPUs (AMD EPYC, Intel Xeon).", "r²SCAN+rVV10 single point, 4 runs (79 atoms): 180 to 513 s each on 16 vCPUs (AMD EPYC, Intel Xeon).", "run in the DFT code that needed more memory, 3 runs: 167 to 581 s each on 8 vCPUs (AMD EPYC, Intel Xeon).", "rev-vdW-DF2 relaxation, 2 runs (79 atoms): 834 to 1,498 s each on 8 vCPUs (AMD EPYC).", "rev-vdW-DF2 single point, 2 runs (79 atoms): 79 to 125 s each on 16 vCPUs (Intel Xeon).", "vdW-DF2 relaxation, 2 runs (79 atoms): 712 to 2,789 s each on 16 vCPUs (AMD EPYC, Intel Xeon).", "vdW-DF2 single point, 2 runs (79 atoms): 104 to 108 s each on 16 vCPUs (Intel Xeon)."]}